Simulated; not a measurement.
{"formula": "Sr2FePtO6", "space_group": "P2_1/c", "property": "relaxed structure and formation energy", "method": {"name": "r²SCAN+U (U = 2.5 eV on Fe)", "program": "our DFT code", "known_error": "On oxides and halides with a U in our tests, it missed measured formation enthalpies by 0.03 eV per atom and volumes by 1% on average. Its competing phases and elements may have used any of our builds. Put on one zero, their energies agreed within 0.13 meV per atom in nine of ten, but about one magnetic run in fifty ended in another state."}, "notes": ["A learned potential took the relaxation's first steps, and DFT finished it. No distortion of lower symmetry was looked for, except any that an order of spins or orbitals brings, so the crystal may be unstable against one.", "The values with spin–orbit coupling rest on a further run, with no atom moved and the spins started along c. All the others leave it out. In our tests on six compounds, our DFT code and VASP differed by 0.01 eV per atom on average in the coupling's effect on the formation energy.", "The hull is built from a list of measured and predicted phases of these elements, in the same method. Most of those were relaxed by a learned potential and then loosely by DFT, which in a few left the potential's cell as it was.", "The energies of the metals with a U, and of O₂, F₂ and Cl₂, each have a shift that is fitted to measured formation enthalpies.", "The states at the Fermi level are averaged over about 0.1 eV.", "A label such as O1 counts that element's sites, in the structure's order.", "The formation energy is relative to fcc Sr (ferromagnetic in r²SCAN, unlike the real metal; the moments lower that metal by about 8 meV per Sr atom), Fe's fitted energy, fcc Pt and O₂'s fitted energy.", "Our list of phases has no other structure of this formula, so none was compared.", "The magnetic orders were compared without spin–orbit coupling, which is strong on Pt, and can change which is lowest.", "r²SCAN+U can choose the wrong magnetic order, or give one to a crystal that really has none."], "caution": "Some of these results are doubtful; see the notes after them.", "values": {"formation_energy_eV_per_atom": -2.027, "energy_above_hull_meV_per_atom": 0, "band_gap_eV": 0.0, "states_at_fermi_level_per_eV_per_atom": 0.32, "unenhanced_sommerfeld_coefficient_mJ_per_K2_per_mol_of_atoms": 0.77, "density_g_per_cm3": 7.1, "volume_Å3_per_atom": 12.22, "magnetic_order": "ferromagnetic", "kind_of_order_is_decided_in_this_method": false, "net_moment_μB_per_formula_unit": 6.0, "formation_energy_with_spin_orbit_eV_per_atom": -2.044, "band_gap_with_spin_orbit_eV": 0.0, "states_at_fermi_level_with_spin_orbit_per_eV_per_atom": 0.4, "dimensions_of_bonding": 3, "is_polar": false, "nearest_neighbours_Å": {"Pt–O": 1.98, "Fe–O": 1.99, "Sr–O": 2.54}, "neighbours": {"Sr": "12 O at 2.54 to 3.09 Å [SrO₁₂ cuboctahedron]", "Fe": "6 O (4 at 1.99 and 2 at 2.00 Å) [FeO₆ octahedron]", "Pt": "6 O at 1.98 Å [PtO₆ octahedron]", "O1": "1 Pt at 1.98 Å, 1 Fe at 1.99 Å (Pt–O–Fe 164°) and 4 Sr at 2.54 to 3.06 Å", "O2": "1 Pt at 1.98 Å, 1 Fe at 1.99 Å (Pt–O–Fe 165°) and 4 Sr at 2.56 to 3.09 Å", "O3": "1 Pt at 1.98 Å, 1 Fe at 2.00 Å (Pt–O–Fe 165°) and 4 Sr at 2.56 to 3.09 Å"}, "shortest_distances_of_other_pairs_Å": {"Sr–Fe": 3.34, "Sr–Pt": 3.34, "Sr–Sr": 3.92, "Fe–Pt": 3.93}, "lowest_mixture_of_other_formulas": [{"formula": "SrFeO3", "space_group": "Pm-3m", "share_of_atoms": 0.5, "formation_energy_eV_per_atom": -2.236, "structure_is_from": "the Materials Project"}, {"formula": "SrPtO3", "space_group": "Cmcm", "share_of_atoms": 0.5, "formation_energy_eV_per_atom": -1.81, "structure_is_by_analogy": true}], "energy_above_that_mixture_meV_per_atom": -3}, "structure": {"cell": {"a": 5.592, "b": 5.553, "c": 9.651, "beta": 125.39}, "sites": [["Sr", "4e", 0.252, 0.0144, 0.7499], ["Fe", "2a", 0, 0, 0], ["Pt", "2d", 0.5, 0, 0.5], ["O", "4e", 0.2024, 0.0031, 0.2509], ["O", "4e", 0.2555, 0.7282, 0.0252], ["O", "4e", 0.2972, 0.2299, 0.025]], "relaxed_in": "r²SCAN+U (U = 2.5 eV on Fe)", "before_relaxation": {"source": "a calculated one from the Alexandria database", "space_group": "P2_1/c", "cell": {"a": 5.65, "b": 5.624, "c": 9.759, "beta": 125.35}, "sites": [["Sr", "4e", 0.2534, 0.0222, 0.7499], ["Fe", "2a", 0, 0, 0], ["Pt", "2d", 0.5, 0, 0.5], ["O", "4e", 0.1944, 0.0061, 0.2504], ["O", "4e", 0.2522, 0.7216, 0.0294], ["O", "4e", 0.308, 0.2223, 0.029]]}}, "notes_on_the_results": {"notes": ["Through its 12 O, Sr shares faces with 6 Sr, 4 Fe and 4 Pt, and corners with 12 Sr. Through its 6 O, Fe shares faces with 8 Sr, and corners with 6 Pt. Through its 6 O, Pt shares faces with 8 Sr, and corners with 6 Fe.", "The relaxed crystal is itself among the listed phases, one from Alexandria.", "The magnetic order is undecided, since the lowest states are too close to rank with confidence.", "Occupations of the d shells' natural orbitals, out of 1 for each spin, with U = 2.5 eV on Fe: Fe, majority 1.00 × 3, 0.98 × 2 and minority 0.22 × 2, 0.15, 0.13 × 2.", "The electrons with a U may settle in several states, and this is the lowest that a search found in this cell.", "The crystal comes out as a metal with its U, which suits insulators: a U favours moments, and an order of charges or orbitals that would open a gap can be missed."]}, "run_times": {"relaxation_and_ground_state": ["The learned potential PET-OMat, first guess at the structure, which DFT may not use (20 atoms): 13 s on 4 vCPUs (Intel Xeon).", "Our DFT code, r²SCAN+U single point, 5 runs (20 atoms, spin-polarised): from 20 s to 54 s (both of those: 36 k-points) on 4 vCPUs (AMD EPYC), summing to 2.6 min.", "Our DFT code, r²SCAN+U single point, 23 runs: from 8 s (20 atoms, 120 k-points, light settings) to 49 s (40 atoms, 54 k-points, spin-polarised, light settings) on 16 vCPUs (AMD EPYC), summing to 10 min.", "Our DFT code, r²SCAN+U search for the lowest filling of the orbitals, 2 runs (20 atoms, 12 k-points, spin-polarised, light settings): 23 s to 1.8 min each on 4 vCPUs (AMD EPYC).", "Our DFT code, r²SCAN+U relaxation, 4 runs (spin-polarised): from 55 s (20 atoms, 150 k-points, 5 steps) to 3.1 min (40 atoms, 80 k-points, 5 steps) on 16 vCPUs (AMD EPYC), summing to 7.6 min.", "Our DFT code, r²SCAN+U single point, 3 runs (spin-polarised, light settings): from 25 s (20 atoms, 120 k-points) to 5.6 min (40 atoms, 60 k-points) on 16 vCPUs (AMD EPYC), summing to 6.7 min.", "Our DFT code, r²SCAN+U single point with band energies, 2 runs (20 atoms, 400 k-points, spin-polarised): 44 s (bands at 27 k-points) and 72 s (bands at 261 k-points) on 16 vCPUs (AMD EPYC).", "Our DFT code, r²SCAN+U single point with density of states (20 atoms, 72 k-points, 576-point k-mesh for the density of states, spin-polarised): 35 s on 16 vCPUs (AMD EPYC).", "Our DFT code, r²SCAN+U+SOC single point with density of states (20 atoms, 72 k-points, 576-point k-mesh for the density of states): 10 min on 16 vCPUs (AMD EPYC).", "Together these used 10 vCPU-hours."]}}